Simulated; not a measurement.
{"formula": "YCuSe2", "space_group": "C2/m", "property": "point defect", "of": {"defect": "interstitial Se"}, "method": {"name": "HSE06 supercell at one k-point, with the atoms held where r²SCAN left them after a search in PBEsol, and corrected for its size", "program": "VASP 6.6.1, with our DFT code for the band gap and the permittivities, and pydefect 0.10.1 for the correction"}, "notes": ["Charges from 0 to −2 were calculated, in a supercell of 48 atoms whose images lie 9.6 Å apart. There, at one mean-value k-point, away from Γ, VASP relaxed nine defect structures with PBEsol, and then, with r²SCAN, the best at each charge that the defect held. A relaxation stops, often at its first step in the second functional, once it is predicted to gain under 4 meV more in the first or 8 meV in the second, and that gain is counted. One that runs out of steps may have up to 50 meV left. The size correction (after Kumagai and Oba) uses a static permittivity of 11.2 to 15.9 by axis.", "Each charge's spin was chosen at a k-point that splits degenerate levels, and in PBEsol unless another came close there, so a higher one may be the true one. Only its likeliest places were calculated, so a lower one may have been missed. Only the nearest neighbours are listed, so longer bonds may be left out.", "The remaining notes are on the crystal's structure and ground state.", "r²SCAN puts Cu's and Ag's filled d levels too high, so such a compound's gap is typically 0.6 to 1.1 eV too narrow, and can close."], "caution": "Some of these results are doubtful; see the notes after them.", "structure": {"cell": {"a": 14.556, "b": 4.07, "c": 7.088, "beta": 117.98}, "sites": [["Y", "4i", 0.2496, 0, 0.255], ["Cu", "4i", 0.0642, 0, 0.4056], ["Se", "4i", 0.1267, 0, 0.7954], ["Se", "4i", 0.3805, 0, 0.7058]], "relaxed_in": "r²SCAN", "starting_structure": "a guess, made by putting other elements into another crystal's structure, and relaxing or resizing it with learned potentials"}, "values": {"host_band_gap_eV": 1.97, "stable_charges": [0, -1, -2], "further_charges_may_be_stable": true, "transition_levels": [{"charges": "0/-1", "above_valence_band_eV": 1.72, "below_conduction_band_eV": 0.25}, {"charges": "-1/-2", "above_valence_band_eV": 1.89, "below_conduction_band_eV": 0.08}]}, "ground_state": {"method": "r²SCAN", "program": "our DFT code", "energy_above_hull_meV_per_atom": 3, "magnetic_order": "none"}, "notes_on_the_results": {"notes": ["VASP then ran HSE06 on four of the defect's structures and on the perfect cell, with the atoms held. Those are the states that were stable in r²SCAN or might become so, and the hybrid hasn't tested any other charge. The valence-band top is the perfect cell's highest level, moved by r²SCAN's step from its k-point to the true top, and the gap of 2.0 eV is HSE06's by our DFT code.", "As the Fermi level rises through the gap, the defect's charge goes from 0 to −1, then −2. (0/−1) lies 1.72 eV above the valence-band top and 0.25 eV below the conduction-band bottom. (−1/−2) lies 1.89 eV above the valence-band top and 0.08 eV below the conduction-band bottom. No positive state was found to be stable in the gap.", "Counting from the valence-band top, the study from r²SCAN's energies, in the same gap, has (0/−1) at 1.67 eV; (−1/−2) at 1.86 eV.", "At a charge of −2, it has 1 Cu at 2.41 Å and 2 Y at 2.72 to 2.82 Å. At a charge of −1, with one unpaired electron and 60% of the atoms' spin on three Se, it has 3 Y at 2.68 to 2.87 Å and 4 Se at 2.78 to 3.16 Å. At a charge of 0, it has 2 Se at 2.53 to 2.68 Å and 2 Y at 2.67 to 3.05 Å, and one Se atom has moved 0.7 Å away from it.", "No run was made at a positive charge, since the search stops where PBEsol shows no level of the defect's own for more holes, so such a state isn't ruled out. That near the conduction-band bottom, and at so high a charge, (−1/−2) may not lie in the gap at all, given the error of the correction for the cell's size.", "The charge −1 is stable by only 0.08 eV, which is within this method's error, so it may not be stable at all."], "on_the_method": {"known_error": "This sort of defect wasn't checked systematically, but donors' levels deeper than 0.1 eV were 0.3 eV from measured ones on average, and anion vacancies' 0.5 eV."}}, "run_times": {"this_property": ["Our DFT code, r²SCAN single point (8 atoms, 48 k-points): 8 s on 4 vCPUs (Intel Xeon).", "Our DFT code, HSE06 single point with band energies (8 atoms, 108 k-points, bands at 2 k-points): 66 s on 16 vCPUs (AMD EPYC).", "Our DFT code, r²SCAN single point with band energies (8 atoms, 108 k-points, bands at 4 k-points): 11 s on 4 vCPUs (Intel Xeon).", "Our DFT code, r²SCAN DFPT Γ-point phonons, permittivity and Born charges with their ground state (8 atoms, 135 k-points, further k-points of its own for the field's response): 59 s on 16 vCPUs (AMD EPYC).", "pydefect, finite-size charge corrections, 15 runs: 2 to 5 s each on 4 vCPUs, summing to 44 s.", "Its runs, timed or not, include those on the perfect crystal, and the semilocal search for the defect's structures."]}}